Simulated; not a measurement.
{"material": "amorphous SiO₂/largely crystalline HfO₂ with an oxide layer of 75% Ba and 25% Nb", "family": "dipole layers between amorphous silica and largely crystalline hafnia", "design": {"dopant": "Nb", "codopant": "Ba", "share": 75}, "added_cations_1e14_per_cm2": {"Ba": 5.44, "Nb": 1.81}, "method": "Learned potentials made this structure. NEP89 quenched the two films, and PET-MAD relaxed them, and then, with every mass set to 25 u, melted the middle of the stack at 5000 K, held it at 3200 K for 4.5 ps, cooled it to 1400 K in 9 ps and then to 100 K, and relaxed it. r²SCAN at 500 eV (PAW, Γ point, dipole correction) then relaxed it for up to 12 steps, towards 0.12 eV/Å. Atoms tagged 0 stayed where the potentials put them, and those tagged 2 moved as one body. The undoped stacks' and crystalline oxides' values were calculated beforehand in the DFT code, with the same PAW files. A threshold shift is the vacuum step of a blank, which is the same stack with a layer of HfO₂, less this stack's.", "check_against_measurements": "This method missed its check: for six elements, differences between mean shifts were 0.32 V off, where 0.25 was allowed and predicting no change gives 0.44. That supports a large change's direction, and not its size. The other quantities are unchecked. No measured shift was compared for Ba. No measured shift was compared for Nb.", "limits": "There is no silicon channel, gate metal or fixed charge, and the layer was put at the interface by hand. The potentials have no explicit long-range electrostatics. PET-MAD's energies favour large dipoles more than r²SCAN's do, so it probably exaggerates differences between layers. The slab's free faces can set its gap. The melt's height is fixed by an assumed volume for each oxide, which the added thickness mostly repeats.", "note": "This is one small glass. Its step scatters from glass to glass by 0.6 to 1.2 V, depending on the layer, so only the mean of many is a prediction. A state's shares are as the DFT code divides it among the atoms, and another division would give other shares.", "zero_of_the_shifts": "The blank only adds HfO₂ to HfO₂, which should shift nothing, yet its vacuum step lies 0.26 ± 0.05 V from that of the stack with no layer, for an unknown cause. So the zero of these shifts is unsure by about that much, and those from the blank were mostly more negative than the measured ones.", "threshold_shift_of_all_cells_V": {"mean": -1.18, "standard_error": 0.075, "cells": 127, "mean_from_the_stack_with_no_layer": -0.92}, "r2SCAN": {"vacuum_step_hafnia_less_silica_eV": -0.125, "slab_gap_eV": 2.345, "highest_filled_state_shares": {"O": 0.94, "Si": 0.06, "Hf": 0.0, "Nb": 0.0, "Ba": 0.0}, "lowest_empty_state_shares": {"O": 0.49, "Si": 0.51, "Hf": 0.0, "Nb": 0.0, "Ba": 0.0}, "threshold_shift_V": -1.264, "largest_force_left_eV_per_angstrom": 0.083, "dopants": {"Ba": {"effective_coordination_number": 5.76, "oxygen_bond_angstrom": 2.737, "share_of_its_oxygens_on_Si": 0.5, "share_of_its_oxygens_on_Hf": 0.46}, "Nb": {"effective_coordination_number": 4.06, "oxygen_bond_angstrom": 1.896, "share_of_its_oxygens_on_Si": 0.12, "share_of_its_oxygens_on_Hf": 0.5}}, "Si_O_Si_bridges": 42, "oxygens_on_one_Si": 11, "O_O_bonds": 0}, "structure_from_the_learned_potentials": {"cell_angstrom": [10.5, 10.5, 30.0], "elements": "O O O Si O O Si Si O O O O O O Si O O Si Si O O O Si O O Si Si Si Si O O O Si Si O O O O O O O O O Si O Si O O O O O O Si Si Si O Si O Si O Si O O Si O Si Si O O O O O O O Hf O O O Hf O O O Hf O O O O Hf Hf Hf O Hf Hf Hf O Hf Hf O Hf O Hf Hf O O O Hf Hf O O O O O Hf O O O Hf O O O Hf Hf O Hf O Hf Hf O O O O O O O O O Hf O O O O O O O O O O O O Nb O Ba Ba Ba O Ba O O O O Nb Ba Ba", "tags": "0010101110110011100001100000111101010111100011001100110001111111000011002121222112111212221121211121112122122111121222122221211111122211222212121111111111111111111", "positions_angstrom": [[1.993, 1.491, 9.027], [4.124, 2.274, 7.63], [6.958, 8.624, 11.568], [9.264, 4.665, 6.106], [7.738, 7.436, 9.166], [5.684, 2.677, 5.599], [4.362, 9.564, 9.627], [3.59, 3.505, 11.628], [7.84, 1.172, 10.17], [8.797, 4.752, 7.661], [7.895, 6.074, 16.056], [0.766, 6.672, 10.521], [2.145, 7.383, 8.09], [10.11, 0.345, 8.783], [6.274, 4.707, 10.918], [5.563, 5.12, 17.112], [3.206, 3.432, 10.041], [0.971, 0.713, 8.02], [4.201, 2.12, 6.024], [4.209, 0.537, 5.662], [8.827, 8.846, 6.116], [6.414, 0.991, 12.775], [8.642, 0.0, 9.368], [0.707, 1.694, 6.737], [6.186, 9.282, 6.095], [2.077, 8.446, 6.858], [9.853, 7.606, 6.425], [4.667, 9.713, 6.483], [4.954, 0.644, 12.125], [6.491, 6.254, 11.252], [9.352, 7.573, 12.242], [6.538, 4.478, 9.322], [0.854, 7.152, 9.055], [8.22, 2.49, 11.047], [7.365, 2.613, 7.73], [4.793, 4.575, 11.561], [4.688, 10.034, 8.072], [5.073, 0.243, 10.555], [0.416, 5.625, 12.94], [1.467, 8.088, 12.609], [4.188, 10.047, 13.016], [10.065, 7.369, 8.052], [2.804, 2.816, 5.451], [7.881, 3.848, 8.647], [5.164, 8.115, 9.88], [7.941, 0.949, 13.387], [1.689, 9.894, 7.462], [1.978, 3.761, 7.728], [8.917, 1.913, 12.404], [9.193, 9.536, 10.575], [3.549, 8.567, 6.182], [7.71, 10.076, 8.119], [6.688, 7.593, 10.264], [1.492, 4.768, 13.858], [2.926, 2.761, 8.597], [8.186, 3.61, 5.433], [1.425, 3.113, 6.343], [2.908, 9.256, 10.207], [6.68, 6.326, 17.028], [8.546, 9.926, 13.156], [8.498, 8.901, 11.898], [7.091, 3.507, 11.651], [8.02, 1.297, 14.918], [0.37, 7.043, 12.186], [9.304, 6.249, 5.689], [7.235, 2.443, 6.107], [7.643, 9.903, 6.508], [7.726, 0.898, 5.817], [8.902, 3.414, 9.874], [0.881, 3.519, 14.599], [0.268, 4.088, 5.772], [0.856, 7.983, 5.874], [8.412, 4.805, 24.515], [9.543, 8.308, 20.925], [1.868, 3.052, 24.139], [9.519, 3.064, 18.846], [8.41, 1.305, 24.51], [0.396, 10.053, 22.753], [9.783, 8.302, 23.04], [4.268, 1.303, 20.782], [6.86, 10.099, 18.704], [0.394, 3.054, 22.752], [5.613, 8.356, 19.102], [9.538, 9.962, 18.966], [9.551, 4.731, 20.874], [3.119, 10.06, 22.555], [4.315, 8.358, 20.903], [1.868, 10.053, 24.141], [1.869, 6.551, 24.134], [7.119, 6.552, 24.142], [0.639, 5.165, 17.107], [2.896, 3.03, 20.417], [4.535, 8.305, 23.037], [2.966, 10.052, 20.376], [3.163, 8.305, 24.507], [8.114, 10.073, 20.421], [8.261, 6.488, 20.439], [7.054, 8.243, 20.511], [7.115, 3.052, 24.139], [0.156, 0.979, 17.073], [8.126, 3.02, 20.42], [0.295, 4.678, 19.099], [0.72, 1.304, 24.567], [2.571, 4.234, 12.66], [3.163, 4.802, 24.505], [9.782, 1.303, 23.039], [0.308, 1.288, 19.125], [5.971, 8.306, 24.567], [5.644, 3.052, 22.749], [4.229, 3.166, 18.927], [9.544, 1.308, 20.83], [2.618, 8.436, 16.213], [5.574, 1.329, 18.965], [3.121, 6.554, 22.551], [4.528, 6.586, 19.098], [5.647, 6.554, 22.753], [4.53, 1.302, 23.039], [0.722, 4.806, 24.565], [9.817, 6.535, 19.107], [8.37, 10.053, 22.556], [7.118, 10.053, 24.139], [9.78, 4.803, 23.04], [8.413, 8.303, 24.513], [5.6, 4.741, 19.208], [0.722, 8.3, 24.566], [3.048, 6.598, 20.436], [0.317, 8.334, 19.272], [7.027, 4.815, 20.703], [1.789, 8.296, 20.645], [1.559, 2.967, 18.78], [6.788, 3.056, 18.857], [8.369, 6.553, 22.557], [0.397, 6.552, 22.745], [5.97, 4.803, 24.564], [7.023, 1.277, 20.628], [1.802, 4.915, 20.416], [4.534, 4.803, 23.035], [5.969, 1.302, 24.566], [3.116, 3.048, 22.552], [3.161, 1.304, 24.515], [4.27, 4.788, 20.916], [8.366, 3.056, 22.555], [1.76, 1.236, 20.589], [5.649, 10.054, 22.746], [0.155, 8.12, 17.023], [0.377, 9.836, 14.91], [2.652, 0.746, 15.628], [7.108, 6.325, 18.682], [6.058, 7.886, 17.034], [1.521, 6.878, 16.671], [1.592, 10.008, 18.66], [1.518, 0.158, 12.735], [9.076, 3.667, 15.888], [3.277, 3.183, 16.505], [5.192, 1.437, 17.058], [4.85, 9.94, 15.724], [3.989, 2.03, 12.184], [2.17, 5.848, 14.933], [1.97, 6.902, 18.505], [4.329, 9.935, 18.866], [1.384, 10.157, 16.365], [8.5, 9.642, 16.442], [3.894, 7.509, 12.168]]}, "structure_after_r2SCAN": {"cell_angstrom": [10.5, 10.5, 30.0], "elements": "O O O Si O O Si Si O O O O O O Si O O Si Si O O O Si O O Si Si Si Si O O O Si Si O O O O O O O O O Si O Si O O O O O O Si Si Si O Si O Si O Si O O Si O Si Si O O O O O O O Hf O O O Hf O O O Hf O O O O Hf Hf Hf O Hf Hf Hf O Hf Hf O Hf O Hf Hf O O O Hf Hf O O O O O Hf O O O Hf O O O Hf Hf O Hf O Hf Hf O O O O O O O O O Hf O O O O O O O O O O O O Nb O Ba Ba Ba O Ba O O O O Nb Ba Ba", "tags": "0010101110110011100001100000111101010111100011001100110001111111000011002121222112111212221121211121112122122111121222122221211111122211222212121111111111111111111", "positions_angstrom": [[1.993, 1.491, 9.027], [4.124, 2.274, 7.63], [6.985, 8.547, 11.524], [9.264, 4.665, 6.106], [7.525, 7.35, 9.083], [5.684, 2.677, 5.599], [4.333, 9.542, 9.619], [3.699, 3.354, 11.553], [7.881, 1.145, 10.177], [8.797, 4.752, 7.661], [8.457, 6.184, 15.551], [0.7, 6.504, 10.443], [2.145, 7.383, 8.09], [10.11, 0.345, 8.783], [6.337, 4.65, 10.985], [6.194, 5.031, 16.58], [3.402, 3.409, 9.965], [0.971, 0.713, 8.02], [4.201, 2.12, 6.024], [4.209, 0.537, 5.662], [8.827, 8.846, 6.116], [6.525, 0.93, 12.709], [8.648, -0.027, 9.357], [0.707, 1.694, 6.737], [6.186, 9.282, 6.095], [2.077, 8.446, 6.858], [9.853, 7.606, 6.425], [4.667, 9.713, 6.483], [5.086, 0.53, 12.027], [6.419, 6.213, 11.28], [9.408, 7.464, 12.179], [6.555, 4.419, 9.385], [0.854, 7.152, 9.055], [8.322, 2.47, 11.017], [7.365, 2.613, 7.73], [4.92, 4.377, 11.708], [4.688, 10.034, 8.072], [5.186, 0.19, 10.454], [0.435, 5.476, 12.879], [1.575, 7.896, 12.439], [4.355, 9.877, 12.848], [10.065, 7.369, 8.052], [2.804, 2.816, 5.451], [7.881, 3.848, 8.647], [5.01, 8.064, 9.98], [8.074, 0.856, 13.283], [1.689, 9.894, 7.462], [1.978, 3.761, 7.728], [9.048, 1.838, 12.331], [9.2, 9.411, 10.47], [3.549, 8.567, 6.182], [7.71, 10.076, 8.119], [6.552, 7.537, 10.251], [1.6, 4.584, 13.641], [2.926, 2.761, 8.597], [8.186, 3.61, 5.433], [1.425, 3.113, 6.343], [2.819, 9.442, 10.089], [7.224, 6.303, 16.526], [8.619, 9.816, 13.044], [8.541, 8.77, 11.806], [7.28, 3.53, 11.69], [8.189, 1.144, 14.817], [0.419, 6.887, 12.111], [9.304, 6.249, 5.689], [7.235, 2.443, 6.107], [7.643, 9.903, 6.508], [7.726, 0.898, 5.817], [8.958, 3.374, 9.812], [1.065, 3.352, 14.441], [0.268, 4.088, 5.772], [0.856, 7.983, 5.874], [9.023, 4.718, 23.99], [10.119, 8.235, 20.418], [2.479, 2.965, 23.614], [10.077, 2.985, 18.339], [9.021, 1.218, 23.986], [1.007, 9.966, 22.229], [10.394, 8.215, 22.516], [4.853, 1.216, 20.247], [7.397, 10.006, 18.205], [1.005, 2.967, 22.227], [6.171, 8.272, 18.622], [10.093, 9.875, 18.472], [10.136, 4.64, 20.359], [3.73, 9.973, 22.031], [4.907, 8.277, 20.372], [2.48, 9.966, 23.617], [2.48, 6.464, 23.61], [7.73, 6.465, 23.618], [1.108, 5.116, 16.65], [3.474, 2.955, 19.914], [5.146, 8.218, 22.513], [3.538, 9.969, 19.86], [3.774, 8.218, 23.983], [8.678, 9.992, 19.92], [8.836, 6.421, 19.933], [7.632, 8.162, 20.021], [7.726, 2.965, 23.615], [0.653, 0.93, 16.598], [8.7, 2.938, 19.912], [0.861, 4.591, 18.616], [1.331, 1.216, 24.043], [2.511, 4.03, 12.368], [3.774, 4.715, 23.981], [10.393, 1.216, 22.515], [0.868, 1.202, 18.632], [6.582, 8.219, 24.043], [6.256, 2.964, 22.225], [4.795, 3.114, 18.429], [10.121, 1.232, 20.315], [3.078, 8.247, 15.505], [6.127, 1.258, 18.469], [3.732, 6.467, 22.027], [5.099, 6.486, 18.579], [6.258, 6.467, 22.228], [5.141, 1.215, 22.515], [1.333, 4.718, 24.04], [10.394, 6.465, 18.627], [8.981, 9.966, 22.032], [7.729, 9.966, 23.615], [10.392, 4.716, 22.516], [9.024, 8.216, 23.988], [6.176, 4.656, 18.682], [1.333, 8.213, 24.041], [3.631, 6.511, 19.926], [0.884, 8.268, 18.793], [7.613, 4.739, 20.158], [2.375, 8.218, 20.148], [2.117, 2.884, 18.289], [7.376, 2.968, 18.315], [8.98, 6.466, 22.032], [1.008, 6.465, 22.221], [6.582, 4.716, 24.04], [7.598, 1.206, 20.116], [2.396, 4.839, 19.896], [5.145, 4.716, 22.511], [6.58, 1.215, 24.041], [3.727, 2.961, 22.028], [3.772, 1.217, 23.991], [4.865, 4.707, 20.399], [8.978, 2.969, 22.031], [2.342, 1.146, 20.077], [6.26, 9.967, 22.222], [0.695, 8.087, 16.587], [0.727, 9.784, 14.465], [3.093, 0.637, 15.203], [7.672, 6.312, 18.167], [6.524, 7.817, 16.526], [2.015, 6.793, 16.212], [2.143, 9.928, 18.144], [1.693, 0.028, 12.209], [9.287, 3.478, 15.696], [3.687, 3.053, 16.043], [5.639, 1.421, 16.6], [5.343, 9.91, 15.372], [4.07, 1.875, 12.098], [2.547, 5.667, 14.481], [2.569, 6.845, 17.997], [4.87, 9.838, 18.328], [1.79, 10.079, 15.887], [8.94, 9.278, 15.957], [4.024, 7.298, 12.721]]}, "run_times": ["melt and quench of 2 cells with the learned potential PET-MAD, 64 runs (163 atoms): 2,901 to 10,385 s each on 4 vCPUs (AMD EPYC, Intel Xeon).", "r²SCAN relaxation, 127 runs (163 atoms): 127 to 1,508 s each on 16 vCPUs (AMD EPYC, Intel Xeon).", "HSE06 single point, 4 runs (163 atoms): 476 to 915 s each on 16 vCPUs (AMD EPYC, Intel Xeon)."]}